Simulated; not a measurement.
{"formula": "TiSi2O6", "space_group": "C2/c", "property": "point defect", "of": {"defect": "interstitial Ti"}, "method": {"name": "r²SCAN supercell at one k-point, searched from several starting structures in PBEsol, relaxed in VASP, given its energies by single points in our DFT code, corrected for its size, and set against HSE06's band edges", "program": "VASP 6.6.1 for the supercells' structures, with our DFT code for their energies, our DFT code for the band edges and the permittivity, and pydefect 0.10.1 for the correction", "known_error": "This sort of defect wasn't checked systematically, but donors' levels deeper than 0.1 eV were 0.4 eV from measured ones on average, and anion vacancies' 0.6 eV; formation energies were 0.5 eV off for Schottky and Frenkel pairs, nearly all in halides, and a like calculation of neutral oxygen vacancies was 0.8 eV off. All those tests but the oxygen vacancies' had VASP's energies for the supercells, and not our DFT code's. The cells weren't relaxed again in our DFT code, which would usually change the energies only slightly. A capture's relaxation and emission peak are more sensitive to that."}, "notes": ["Charges from +4 to 0 were calculated, in a supercell of 72 atoms whose images lie 9.6 Å apart. There, at one mean-value k-point, away from Γ, VASP relaxed 19 defect structures with PBEsol, and then, with r²SCAN, the best at each charge that the defect held. A relaxation stops, often at its first step in the second functional, once it is predicted to gain under 4 meV more in the first or 8 meV in the second, and that gain is counted. One that runs out of steps may have up to 50 meV left. The size correction (after Kumagai and Oba) uses a static permittivity of 7.9 to 10.0 by axis.", "Where Ti has a partly filled d or f shell, its levels are less sure, since r²SCAN misplaces such a shell.", "The remaining notes are on the crystal's structure and ground state.", "In a wide-gap oxide of Ti, V, Nb, Ta, Mo or W, the gap in r²SCAN is typically 0 to 15% below the measured edge of absorption, by our tests."], "caution": "Some of these results are doubtful; see the notes after them.", "structure": {"cell": {"a": 9.615, "b": 8.729, "c": 5.312, "beta": 109.93}, "sites": [["Ti", "4e", 0, 0.1083, 0.25], ["Si", "8f", 0.2017, 0.4164, 0.2499], ["O", "8f", 0.1166, 0.0697, 0.6332], ["O", "8f", 0.1397, 0.2422, 0.2226], ["O", "8f", 0.1419, 0.4931, 0.9574]], "relaxed_in": "r²SCAN", "starting_structure": "a calculated one from the Materials Project"}, "values": {"host_band_gap_eV": 5.21, "stable_charges": [4, 3, 2, 1, 0], "further_charges_may_be_stable": true, "transition_levels": [{"charges": "+4/+3", "above_valence_band_eV": 1.38, "below_conduction_band_eV": 3.83}, {"charges": "+3/+2", "above_valence_band_eV": 3.08, "below_conduction_band_eV": 2.13}, {"charges": "+2/+1", "above_valence_band_eV": 3.65, "below_conduction_band_eV": 1.56}, {"charges": "+1/0", "above_valence_band_eV": null, "below_conduction_band_eV": null}], "formation_energy_with_fermi_level_at_valence_band_top_eV": {"+4": null, "+3": -9.77, "+2": -6.68, "+1": -3.03, "0": null}, "formation_energy_with_fermi_level_in_mid_gap_eV": -1.95, "growth_for_these_energies": {"favours_the_defect": "most", "chemical_potentials_from_elements_at_0_K_eV": {"Ti": -1.98}, "in_equilibrium_with": ["the phases into which the crystal would decompose, in its place", "solid TiO₂ from the Materials Project", "solid Ti₅O₉"]}, "opposite_growth": {"chemical_potentials_from_elements_at_0_K_eV": {"Ti": -7.78}, "in_equilibrium_with": ["the phases into which the crystal would decompose, in its place", "O₂ gas at 1000 K and 1 bar", "solid TiO₂ from the Materials Project"], "adds_to_formation_energy_eV": 5.8}, "unpaired_electrons": {"+4": 0, "+3": 1, "+2": 2, "+1": 3}, "capture_of_a_carrier": {"charge_before": 2, "captures": "hole", "zero_phonon_line_eV": 3.08, "relaxation_energy_eV": 0.64, "mean_phonon_energy_meV": 88, "huang_rhys_factor": 7.2, "classical_barrier_to_nonradiative_capture_eV": 2.36, "emission_peak_if_radiative_eV": 2.45, "emission_width_at_300_K_eV": 0.58}}, "ground_state": {"method": "r²SCAN", "program": "our DFT code", "energy_above_hull_meV_per_atom": 24, "magnetic_order": "none"}, "notes_on_the_results": {"notes": ["Aligned by the mean electrostatic potential, HSE06's valence-band top lies 0.80 eV below r²SCAN's, and its conduction-band bottom 0.57 eV above r²SCAN's, whose gap is 3.85 eV with the supercell's settings. Unless it is said below, a deep level stays put while those edges move, so its depth changes by that edge's shift.", "The formation energies and levels are from single points in our DFT code with r²SCAN, at the same k-point, on the structures that VASP relaxed: the perfect cell's and the defect's at charges of +4, +3, +2, +1 and 0. The elements' energies are our DFT code's too, as the chemical potentials are. The structures, the spins, the orbitals that decide which states count, the band masses and the relaxation that follows a capture are VASP's. So are r²SCAN's own gap and band edges above, and the energy by which the perfect crystal traps a carrier, which therefore compares only roughly with the energies here.", "The level (+1/0) isn't given: a further electron may well be held like the one before it, but this method can't show how deeply. It isn't known whether the defect can turn negative.", "At a charge of +4, it has 6 O at 1.97 to 2.20 Å, and one O atom has moved 0.8 Å towards it. At a charge of +3, with one unpaired electron and 95% of the atoms' spin on one Ti, it has 6 O at 2.11 to 2.21 Å. At a charge of +2, with two unpaired electrons and 61% of the atoms' spin on one Ti, it has 6 O at 2.09 to 2.26 Å. At a charge of +1, with three unpaired electrons and 88% of the atoms' spin on three Ti, it has 6 O at 2.09 to 2.31 Å.", "These energies put the crystal 24 meV per atom above its competing phases of other formulas, which is within the functional's error, so it is taken as level with them, which narrows the chemical potentials' range or fixes them. From its element at 0 K, whatever else that would form, it costs 1.98 eV less.", "At a charge of +2 the defect can capture a hole from the valence-band top, which frees 3.08 eV. The atoms then move, by 1.2 amu^½ Å in mass-weighted distance, and give 0.64 eV to phonons, so the emission peaks at 2.45 eV. Of that relaxation, 0.34 eV is the correction for the cell's size, mostly for the ions' polarisation beyond it. The motion and its forces are only those within the cell. By the forces that set off that motion, the phonons' mean energy is 88 meV, and so the Huang–Rhys factor is 7.2. That makes the band 0.56 eV wide at half its height in the cold, and 0.58 eV at 300 K. The two states' parabolas cross 2.4 eV up, which is the classical barrier to capture without light. Any error in HSE06's gap passes into these energies. Stiff modes rule the phonons' mean energy, so the Huang–Rhys factor is a lower bound. This isn't the light of a transition within Ti's own d or f shells, which wasn't calculated. The hole is taken from its band's edge, though by this method it first traps itself in this crystal, by 0.72 eV, which would lower the zero-phonon line by as much. In our tests in GaN, this method's emission peaks were 0.15 to 0.9 eV too low.", "These further numbers aren't settled. By r²SCAN's own states, at +4, +3, +2, +1 and 0, (+1/0) lies 1.59 eV inside the conduction band. A carrier in a wide orbital is counted from its band edge there, and moves with it from r²SCAN to HSE06. The energy of so spread an electron depends on the cell. At its one k-point, the perfect crystal's lowest empty level lies 0.00 eV above the conduction-band bottom.", "These numbers aren't settled, and are only for information. With the Fermi level at the valence-band top, the formation energy came out at 1.93 eV or less at a charge of 0. A bound isn't a run's energy, but that of the next charge with a weakly bound carrier added.", "O₂ is taken as no richer than at 1000 K and 1 bar, and all else is at 0 K. With the Fermi level near enough to the valence-band top its energy is below zero, so it would form until it had pushed the Fermi level back.", "The size correction reaches 3.8 eV, so the energy at a charge of +4 and +3 is less sure. Each charge's spin was chosen at a k-point that splits degenerate levels, and in PBEsol unless another came close there, so a higher one may be the true one. Only its likeliest places were calculated, so a lower one may have been missed. Only the nearest neighbours are listed, so longer bonds may be left out. In such a compound of Ti, HSE06's gap may be too wide as well as too narrow, and the levels' depths err with it. The edges' error also passes into the formation energies of charged states, and of those with a shallow or localised carrier.", "At one or more charges, the potentials at the distant atoms, on which the correction for the supercell's size is aligned, disagree among themselves. So that correction is unusually uncertain there, and the values that it's likeliest to spoil aren't given."]}, "run_times": {"this_property": ["Our DFT code, r²SCAN single point (18 atoms, 48 k-points): 3 s on 16 vCPUs (AMD EPYC).", "Our DFT code, HSE06 single point with band energies (18 atoms, 30 k-points, bands at 3 k-points): 72 s on 16 vCPUs (Intel Xeon).", "Our DFT code, r²SCAN single point with band energies (18 atoms, 96 k-points, bands at 4 k-points): 2 s on one H100 GPU.", "Our DFT code, r²SCAN DFPT Γ-point phonons, permittivity and Born charges with their ground state (18 atoms, 48 k-points, further k-points of its own for the field's response): 4 s on one H100 GPU.", "pydefect, finite-size charge corrections, 21 runs: 2 to 4 s each on 4 vCPUs, summing to 53 s.", "Our DFT code, r²SCAN single point, 6 runs (1 k-point): from 9 s (72 atoms) to 71 s (73 atoms, spin-polarised, charged cell) on 4 vCPUs (Intel Xeon), summing to 4.7 min.", "Its runs, timed or not, include those on the perfect crystal, and any on an element, but not those behind its hull of competing phases."]}}